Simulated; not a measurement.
{"formula": "Sc2PtIn", "space_group": "P4/mmm", "property": "orbital make-up of the electronic states", "method": {"name": "r²SCAN, with Löwdin's projections of the states", "program": "our DFT code", "known_error": "In our tests on 61 crystals, our DFT code and VASP agreed within 0.05 eV on a centre and 1 point on a share nine times in ten, but another choice of orbitals often changes a share by 10 to 60% of itself, and typically moves a centre by 0.1 eV, or by 0.3 for an early metal's d and 0.7 for a metal's p."}, "notes": ["Our DFT code projects the states on free atoms' orbitals, made orthogonal by Löwdin's method, and our own script averages over energy, so counts and shares are approximate.", "A shell's centre is the mean energy of the middle 80% of its filled states, over all its element's atoms, and its marks are the means around their 10% and 90% points. Its count includes its share of the bonds, so a formally empty shell has one too.", "Energies are from the Fermi level, and states are counted down to −12 eV, or −17 for Sc 3d, In 5s and In 5p. A shell may have gaps between its marks, so its centre is a mean and needn't be a level. Weight in a distant band can pull a mark far out, and the centre too.", "Densities of states are of both spins, and are converged to about 5%, except beside narrow peaks and in dips. Those at the Fermi level are averaged over about 0.1 eV, so beside a steep edge they take in its tail.", "The rest of the states lies in shells that aren't named, such as most elements' outer s, or in no orbital, as between the atoms. Most metals' empty p shells aren't projected on, so their neighbours' counts and shares take in part of that weight.", "The d shell of Sc is wide enough to take in part of the neighbours' states, so its weight in the filled states and at the Fermi level can be too high.", "These states are calculated without spin–orbit coupling, which would split In 5p and Pt 5d."], "structure": {"cell": {"a": 3.32, "c": 7.32}, "sites": [["Sc", "2g", 0, 0, 0.2171], ["Pt", "1c", 0.5, 0.5, 0], ["In", "1d", 0.5, 0.5, 0.5]], "relaxed_in": "r²SCAN", "starting_structure": "a calculated one from the Alexandria database"}, "values": {"filled_shells": {"Sc 3d": {"electrons_per_atom": 1.8, "centre_eV": -2.49, "lower_mark_eV": -5.2, "upper_mark_eV": -0.3}, "Pt 5d": {"electrons_per_atom": 9.0, "centre_eV": -3.93, "lower_mark_eV": -4.9, "upper_mark_eV": -2.4}, "In 5s": {"electrons_per_atom": 1.2, "centre_eV": -5.98, "lower_mark_eV": -8.1, "upper_mark_eV": -2.7}, "In 5p": {"electrons_per_atom": 2.5, "centre_eV": -2.64, "lower_mark_eV": -6.2, "upper_mark_eV": -0.6}}, "states_at_the_fermi_level_per_eV_per_atom": 0.69, "mean_states_per_eV_per_atom_in_ranges_from_the_fermi_level": {"−1.5 to 0 eV": 0.49, "−0.3 to 0 eV": 0.52, "0 to 0.3 eV": 0.69, "0 to 1.5 eV": 1.24}, "shares_at_the_fermi_level_percent": {"Sc 3d": 65, "In 5p": 13, "Pt 5d": 11, "In 5s": 1, "the rest": 10}, "states_at_the_fermi_level_per_eV_per_atom_of_its_element": {"Sc 3d": 0.89, "Pt 5d": 0.31, "In 5s": 0.039, "In 5p": 0.37}}, "ground_state": {"method": "r²SCAN", "program": "our DFT code", "energy_above_hull_meV_per_atom": 52, "magnetic_order": "none"}, "notes_on_the_results": {"notes": ["Within 1.5 eV of the Fermi level the density of states, per eV and atom and averaged over about 0.1 eV, is highest (2.65) at +1.40 eV. Within 1.5 eV of the Fermi level it is lowest (0.43) at −0.35 eV."]}, "run_times": {"this_property": ["Our DFT code, r²SCAN single point with density of states (4 atoms, 605 k-points, 3,600-point k-mesh for the density of states): 15 s on 4 vCPUs (AMD EPYC)."]}}